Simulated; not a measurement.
{"material": "amorphous SiO₂/largely crystalline HfO₂ with an oxide layer of 75% Sn and 25% Tc", "family": "dipole layers between amorphous silica and largely crystalline hafnia", "design": {"dopant": "Tc", "codopant": "Sn", "share": 75}, "added_cations_1e14_per_cm2": {"Sn": 5.44, "Tc": 1.81}, "method": "Learned potentials made this structure. NEP89 quenched the two films, and PET-MAD relaxed them, and then, with every mass set to 25 u, melted the middle of the stack at 5000 K, held it at 3200 K for 4.5 ps, cooled it to 1400 K in 9 ps and then to 100 K, and relaxed it. r²SCAN at 500 eV (PAW, Γ point, dipole correction) then relaxed it for up to 12 steps, towards 0.12 eV/Å. Atoms tagged 0 stayed where the potentials put them, and those tagged 2 moved as one body. The undoped stacks' and crystalline oxides' values were calculated beforehand in the DFT code, with the same PAW files. A threshold shift is the vacuum step of a blank, which is the same stack with a layer of HfO₂, less this stack's. In trials with Tc alone, no chain of bonds joined the silica to the hafnia in 8 of 11 cells. The shift of such a cell is that of two separate faces with the oxide between them, and not of a bonded gate stack.", "check_against_measurements": "This method missed its check: for six elements, differences between mean shifts were 0.32 V off, where 0.25 was allowed and predicting no change gives 0.44. That supports a large change's direction, and not its size. The other quantities are unchecked. No measured shift was compared for Sn. No measured shift was compared for Tc.", "limits": "There is no silicon channel, gate metal or fixed charge, and the layer was put at the interface by hand. The potentials have no explicit long-range electrostatics. PET-MAD's energies favour large dipoles more than r²SCAN's do, so it probably exaggerates differences between layers. The slab's free faces can set its gap. The melt's height is fixed by an assumed volume for each oxide, which the added thickness mostly repeats.", "note": "This is one small glass. Its step scatters from glass to glass by 0.6 to 1.2 V, depending on the layer, so only the mean of many is a prediction. A state's shares are as the DFT code divides it among the atoms, and another division would give other shares.", "zero_of_the_shifts": "The blank only adds HfO₂ to HfO₂, which should shift nothing, yet its vacuum step lies 0.26 ± 0.05 V from that of the stack with no layer, for an unknown cause. So the zero of these shifts is unsure by about that much, and those from the blank were mostly more negative than the measured ones.", "threshold_shift_of_all_cells_V": {"mean": 0.016, "standard_error": 0.079, "cells": 110, "mean_from_the_stack_with_no_layer": 0.303}, "r2SCAN": {"vacuum_step_hafnia_less_silica_eV": -0.416, "slab_gap_eV": 1.132, "highest_filled_state_shares": {"O": 0.95, "Si": 0.0, "Hf": 0.05, "Sn": 0.0, "Tc": 0.0}, "lowest_empty_state_shares": {"O": 0.5, "Si": 0.0, "Hf": 0.02, "Sn": 0.01, "Tc": 0.47}, "threshold_shift_V": -1.528, "largest_force_left_eV_per_angstrom": 0.099, "dopants": {"Sn": {"effective_coordination_number": 4.6, "oxygen_bond_angstrom": 2.014, "share_of_its_oxygens_on_Si": 0.6, "share_of_its_oxygens_on_Hf": 0.36}, "Tc": {"effective_coordination_number": 4.51, "oxygen_bond_angstrom": 1.781, "share_of_its_oxygens_on_Si": 0.22, "share_of_its_oxygens_on_Hf": 0.22}}, "Si_O_Si_bridges": 38, "oxygens_on_one_Si": 20, "O_O_bonds": 0}, "structure_from_the_learned_potentials": {"cell_angstrom": [10.5, 10.5, 30.0], "elements": "O O O O O Si Si O Si Si Si Si O O O O O O Si O O O Si O Si Si O Si Si O O O O O O Si O O O O Si O O O O Si Si Si O O O Si Si Si O O O O O O O Si O O O Si O O Si Si O O Hf Hf O Hf Hf O Hf O O O O O Hf O O O O Hf O O Hf Hf Hf Hf Hf O Hf O O Hf Hf O O O O O O O O Hf O O Hf O Hf O O O O O Hf O O Hf O O O O O Hf O O O O Hf O Hf O O O Hf O O O O O Sn Sn Tc Sn O Tc O O O O O Sn Sn O Sn O O O O O O O O", "tags": "111000101010110100111100010011000101110011101011010100111101110001110000212121122211121111122121111122212111222222222221211111122122211121121222111111111111111111111111111", "positions_angstrom": [[6.339, 7.843, 10.044], [10.297, 8.226, 8.19], [10.079, 9.153, 12.954], [3.056, 2.138, 5.204], [9.836, 2.84, 7.497], [6.588, 8.017, 8.454], [10.085, 0.913, 15.964], [6.633, 6.939, 7.249], [2.877, 8.222, 9.308], [5.746, 5.693, 6.761], [4.849, 1.578, 10.806], [9.728, 3.36, 5.942], [9.531, 9.551, 10.312], [4.092, 9.43, 19.01], [7.892, 8.933, 8.299], [3.203, 1.622, 10.872], [4.562, 0.267, 6.371], [6.863, 2.815, 7.437], [8.986, 5.888, 11.494], [8.362, 4.888, 17.222], [5.346, 0.074, 10.361], [9.538, 6.594, 10.183], [1.737, 2.535, 6.038], [1.404, 1.349, 7.114], [3.181, 6.99, 6.617], [0.238, 7.02, 9.192], [0.522, 5.616, 8.446], [4.098, 9.515, 7.238], [9.96, 10.198, 11.751], [5.936, 6.407, 12.995], [2.936, 9.624, 8.39], [5.341, 8.984, 8.127], [10.031, 4.957, 6.068], [0.974, 0.275, 11.6], [1.696, 6.51, 6.216], [1.544, 1.66, 10.972], [3.853, 8.41, 10.584], [1.076, 0.389, 16.456], [3.284, 7.019, 8.252], [5.412, 4.876, 8.123], [5.308, 4.449, 16.152], [0.748, 1.765, 9.538], [1.292, 4.346, 14.548], [1.871, 3.975, 6.806], [5.639, 1.907, 12.214], [6.883, 3.196, 5.842], [2.274, 4.259, 15.82], [7.922, 5.971, 16.137], [3.531, 8.483, 6.115], [10.204, 1.673, 14.525], [0.426, 2.668, 5.082], [6.798, 7.758, 12.922], [5.512, 3.273, 8.237], [0.095, 1.511, 8.069], [8.324, 7.231, 12.348], [10.067, 5.192, 12.467], [3.679, 1.522, 15.032], [6.494, 5.359, 15.307], [6.562, 4.777, 5.712], [5.971, 8.962, 12.246], [8.808, 0.836, 12.016], [9.331, 9.434, 8.715], [9.449, 0.382, 7.972], [4.343, 6.039, 6.037], [8.344, 2.953, 5.234], [5.346, 8.991, 10.733], [5.403, 2.691, 9.744], [7.703, 4.91, 11.426], [0.892, 5.282, 6.908], [4.426, 1.811, 5.995], [4.299, 2.592, 7.418], [5.72, 2.302, 5.147], [7.293, 1.772, 24.488], [0.129, 3.007, 20.748], [2.041, 0.628, 24.908], [0.334, 8.198, 20.686], [3.793, 1.779, 24.488], [6.333, 3.635, 19.047], [7.467, 2.568, 17.681], [2.038, 5.882, 24.916], [0.29, 3.032, 22.909], [9.04, 8.322, 24.857], [5.557, 9.457, 21.207], [0.536, 4.54, 19.454], [7.426, 2.992, 20.768], [5.545, 0.628, 24.911], [7.287, 6.294, 19.381], [2.009, 8.29, 17.669], [2.029, 9.36, 21.264], [3.73, 8.276, 20.654], [9.182, 9.506, 21.289], [0.288, 5.557, 23.101], [3.788, 7.032, 24.485], [5.728, 0.035, 19.356], [9.041, 9.69, 23.379], [7.152, 9.595, 16.192], [7.278, 7.887, 20.742], [2.002, 6.948, 20.476], [9.218, 0.394, 19.839], [8.931, 4.39, 21.278], [9.038, 5.88, 24.918], [0.29, 1.775, 24.488], [5.542, 9.693, 23.382], [1.97, 2.789, 16.52], [5.54, 5.884, 24.915], [7.419, 1.355, 19.474], [4.953, 1.531, 20.442], [2.016, 3.607, 21.35], [7.293, 0.307, 23.09], [5.54, 3.07, 24.862], [9.041, 3.067, 24.871], [2.04, 9.696, 23.379], [2.037, 8.323, 24.851], [0.29, 8.283, 22.898], [7.291, 7.029, 24.488], [0.29, 0.31, 23.093], [9.04, 4.439, 23.396], [7.3, 3.03, 22.909], [5.537, 8.324, 24.857], [3.838, 6.99, 18.665], [3.791, 8.284, 22.899], [6.094, 3.064, 16.285], [3.889, 3.11, 20.82], [5.547, 4.224, 21.285], [0.049, 6.756, 18.465], [9.148, 5.414, 19.262], [3.431, 9.853, 16.338], [7.295, 8.279, 22.901], [3.789, 5.556, 23.102], [9.214, 6.98, 20.774], [3.794, 0.31, 23.095], [5.54, 4.444, 23.393], [2.042, 3.07, 24.863], [6.542, 0.549, 17.393], [9.196, 1.725, 17.022], [8.994, 1.751, 21.348], [0.289, 7.031, 24.485], [8.815, 3.349, 19.178], [5.411, 5.472, 19.343], [9.039, 0.623, 24.909], [5.35, 6.972, 20.804], [7.292, 5.556, 23.101], [2.038, 4.443, 23.392], [3.792, 3.032, 22.906], [1.497, 7.691, 9.968], [8.145, 3.185, 13.634], [8.713, 5.876, 14.641], [1.966, 5.37, 16.915], [7.228, 4.938, 13.39], [0.002, 8.358, 17.222], [2.86, 1.157, 16.443], [10.47, 3.41, 13.451], [10.291, 9.307, 18.96], [3.747, 8.236, 17.143], [3.551, 4.47, 19.373], [9.308, 9.869, 16.04], [0.399, 7.646, 15.43], [5.568, 8.536, 16.931], [5.291, 5.438, 17.375], [7.31, 1.391, 13.138], [2.003, 5.745, 18.842], [3.777, 1.426, 17.848], [9.425, 7.827, 14.205], [1.086, 2.86, 11.938], [7.418, 8.367, 14.303], [8.194, 7.518, 16.597], [3.88, 4.3, 15.391], [3.633, 7.187, 15.857], [0.431, 1.389, 19.711], [6.932, 0.415, 14.729], [7.386, 9.264, 19.319]]}, "structure_after_r2SCAN": {"cell_angstrom": [10.5, 10.5, 30.0], "elements": "O O O O O Si Si O Si Si Si Si O O O O O O Si O O O Si O Si Si O Si Si O O O O O O Si O O O O Si O O O O Si Si Si O O O Si Si Si O O O O O O O Si O O O Si O O Si Si O O Hf Hf O Hf Hf O Hf O O O O O Hf O O O O Hf O O Hf Hf Hf Hf Hf O Hf O O Hf Hf O O O O O O O O Hf O O Hf O Hf O O O O O Hf O O Hf O O O O O Hf O O O O Hf O Hf O O O Hf O O O O O Sn Sn Tc Sn O Tc O O O O O Sn Sn O Sn O O O O O O O O", "tags": "111000101010110100111100010011000101110011101011010100111101110001110000212121122211121111122121111122212111222222222221211111122122211121121222111111111111111111111111111", "positions_angstrom": [[6.319, 7.862, 10.041], [10.285, 8.218, 8.192], [10.008, 9.182, 12.968], [3.056, 2.138, 5.204], [9.836, 2.84, 7.497], [6.588, 8.017, 8.454], [9.902, 0.97, 15.937], [6.633, 6.939, 7.249], [2.856, 8.217, 9.303], [5.746, 5.693, 6.761], [4.791, 1.598, 10.792], [9.728, 3.36, 5.942], [9.532, 9.554, 10.311], [3.837, 9.432, 18.984], [7.892, 8.933, 8.299], [3.148, 1.665, 10.87], [4.562, 0.267, 6.371], [6.863, 2.815, 7.437], [8.893, 5.908, 11.49], [8.127, 4.949, 17.222], [5.267, 0.1, 10.307], [9.504, 6.586, 10.183], [1.737, 2.535, 6.038], [1.404, 1.349, 7.114], [3.181, 6.99, 6.617], [0.212, 7.012, 9.201], [0.522, 5.616, 8.446], [4.098, 9.515, 7.238], [9.908, 10.221, 11.756], [5.842, 6.472, 12.944], [2.936, 9.624, 8.39], [5.341, 8.984, 8.127], [10.031, 4.957, 6.068], [0.917, 0.313, 11.627], [1.696, 6.51, 6.216], [1.494, 1.688, 10.984], [3.831, 8.401, 10.573], [0.874, 0.456, 16.437], [3.284, 7.019, 8.252], [5.412, 4.876, 8.123], [5.109, 4.499, 16.15], [0.721, 1.774, 9.54], [1.13, 4.403, 14.543], [1.871, 3.975, 6.806], [5.575, 1.908, 12.197], [6.883, 3.196, 5.842], [2.078, 4.262, 15.844], [7.694, 6.022, 16.13], [3.531, 8.483, 6.115], [10.018, 1.676, 14.455], [0.426, 2.668, 5.082], [6.721, 7.803, 12.876], [5.512, 3.273, 8.237], [0.095, 1.511, 8.069], [8.252, 7.275, 12.318], [9.946, 5.208, 12.486], [3.494, 1.635, 15.003], [6.288, 5.402, 15.284], [6.562, 4.777, 5.712], [5.932, 9.029, 12.2], [8.718, 0.833, 11.974], [9.329, 9.436, 8.717], [9.449, 0.382, 7.972], [4.343, 6.039, 6.037], [8.344, 2.953, 5.234], [5.309, 9.023, 10.695], [5.377, 2.701, 9.738], [7.594, 4.961, 11.413], [0.892, 5.282, 6.908], [4.426, 1.811, 5.995], [4.299, 2.592, 7.418], [5.72, 2.302, 5.147], [6.99, 1.75, 24.5], [-0.18, 2.978, 20.762], [1.737, 0.607, 24.919], [0.057, 8.184, 20.73], [3.489, 1.757, 24.5], [6.096, 3.661, 19.038], [7.241, 2.567, 17.67], [1.734, 5.861, 24.927], [-0.014, 3.01, 22.921], [8.737, 8.3, 24.869], [5.27, 9.472, 21.194], [0.228, 4.532, 19.481], [7.124, 2.98, 20.783], [5.241, 0.607, 24.923], [7.016, 6.325, 19.392], [1.759, 8.475, 17.595], [1.746, 9.354, 21.266], [3.459, 8.311, 20.678], [8.864, 9.458, 21.302], [-0.016, 5.536, 23.113], [3.484, 7.011, 24.497], [5.459, 0.048, 19.361], [8.737, 9.668, 23.391], [6.931, 9.63, 16.161], [7.015, 7.894, 20.758], [1.746, 6.968, 20.422], [8.904, 0.368, 19.878], [8.618, 4.372, 21.276], [8.734, 5.859, 24.93], [-0.014, 1.753, 24.5], [5.238, 9.672, 23.394], [1.754, 2.798, 16.498], [5.236, 5.863, 24.927], [7.143, 1.36, 19.451], [4.711, 1.547, 20.456], [1.715, 3.576, 21.33], [6.989, 0.285, 23.102], [5.236, 3.049, 24.874], [8.738, 3.045, 24.883], [1.736, 9.674, 23.391], [1.733, 8.302, 24.863], [-0.014, 8.262, 22.91], [6.987, 7.008, 24.499], [-0.014, 0.289, 23.105], [8.736, 4.418, 23.408], [6.996, 3.008, 22.921], [5.233, 8.303, 24.869], [3.565, 7.004, 18.622], [3.487, 8.263, 22.911], [5.894, 3.114, 16.273], [3.592, 3.091, 20.843], [5.25, 4.21, 21.279], [-0.19, 6.749, 18.428], [8.858, 5.414, 19.25], [3.225, 9.929, 16.267], [6.991, 8.257, 22.913], [3.486, 5.535, 23.114], [8.955, 6.958, 20.756], [3.49, 0.289, 23.107], [5.237, 4.423, 23.405], [1.738, 3.048, 24.875], [6.339, 0.548, 17.365], [8.965, 1.846, 16.895], [8.675, 1.721, 21.363], [-0.015, 7.01, 24.497], [8.55, 3.336, 19.182], [5.171, 5.455, 19.36], [8.735, 0.602, 24.921], [5.055, 6.982, 20.787], [6.989, 5.535, 23.113], [1.734, 4.421, 23.404], [3.488, 3.01, 22.918], [1.479, 7.681, 9.964], [8.013, 3.22, 13.591], [8.514, 5.93, 14.647], [1.745, 5.37, 16.944], [7.084, 4.972, 13.382], [-0.264, 8.39, 17.248], [2.712, 1.154, 16.401], [10.368, 3.428, 13.439], [10.017, 9.291, 18.996], [3.484, 8.198, 17.198], [3.292, 4.484, 19.389], [9.106, 9.924, 16.066], [0.186, 7.665, 15.478], [5.248, 8.587, 16.834], [5.087, 5.488, 17.377], [7.243, 1.403, 13.12], [1.708, 5.672, 18.87], [3.62, 1.498, 17.798], [9.289, 7.864, 14.19], [0.999, 2.893, 11.93], [7.315, 8.423, 14.26], [7.908, 7.57, 16.609], [3.676, 4.361, 15.407], [3.3, 7.214, 15.874], [0.11, 1.364, 19.721], [6.782, 0.455, 14.702], [7.114, 9.27, 19.327]]}, "run_times": ["melt and quench of 2 cells with the learned potential PET-MAD, 64 runs (171 atoms): 4,347 to 7,940 s each on 4 vCPUs (AMD EPYC).", "r²SCAN relaxation, 126 runs (171 atoms): 133 to 1,594 s each on 16 vCPUs (AMD EPYC, Intel Xeon).", "HSE06 single point, 4 runs (171 atoms): 742 to 1,314 s each on 16 vCPUs (AMD EPYC)."]}